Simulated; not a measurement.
{"formula": "La2MnNi3P4", "space_group": "P-4m2", "property": "altermagnetism and spin splitting", "method": {"name": "r²SCAN", "program": "dft", "known_error": "Its classing of a given order agreed with a second analysis for all 137 antiferromagnets in our tests, so it is as sure as the calculated order and structure."}, "notes": ["In the calculated order, spins are opposed in all of the Mn–Mn pairs at 4.12 Å and in none at 5.82 Å. The real crystal's pattern can be another.", "The remaining notes are on the crystal's structure and ground state.", "r²SCAN can give a metal moments that are too large, or that the real one lacks, and can choose the wrong order."], "structure": {"cell": {"a": 4.119, "c": 9.434}, "sites": [["La", "2g", 0, 0.5, 0.26], ["Mn", "1a", 0, 0, 0], ["Ni", "1b", 0.5, 0.5, 0], ["Ni", "2g", 0, 0.5, 0.6042], ["P", "1c", 0.5, 0.5, 0.5], ["P", "1d", 0, 0, 0.5], ["P", "2g", 0, 0.5, 0.864]], "relaxed_in": "r²SCAN", "starting_structure": "a calculated one from the Alexandria database"}, "values": {"is_altermagnet": false, "largest_spin_moment_within_a_sphere_μB": 3.48}, "ground_state": {"method": "r²SCAN", "program": "dft", "energy_above_hull_meV_per_atom": 38, "magnetic_order": "antiferromagnetic"}, "notes_on_the_results": {"notes": ["It isn't an altermagnet, since a translation takes one spin's atoms to the other's, which makes the two spins' bands the same at every k-point. None of the orders that were searched is one."]}}